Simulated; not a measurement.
{"formula": "Tb2Ti2O7", "space_group": "Fd-3m", "property": "band gap under pressure", "method": {"name": "r²SCAN, from cells of slightly less and more volume with the shape and atoms relaxed, at 0 K", "program": "our DFT code", "known_error": "In our tests of r²SCAN on nine mostly stiff crystals without moments, the gap's dE/d ln V was on average 1.0 eV from the measured one and its dE/dP 7 meV per GPa, though a soft crystal's error per GPa can be many times that; none of those tests used our PAW files with 4f in the core."}, "notes": ["With 4f held in the core, the band edges are those of the other electrons, and the real crystal may have a 4f level between them.", "The remaining notes are on the crystal's structure and ground state.", "A real form can lie above another if it is made at high pressure or temperature. DFT can also misrank two forms, as r²SCAN puts rutile above anatase, and hcp Co above bcc.", "Tb is calculated as trivalent, with its 4f electrons held in the core, so their moment and levels are left out. Its PAW file is pslibrary's, regenerated with an added f projector that was set by agreement with VASP.", "Tb's filled 4f level can really lie above the anions' bands, and narrow the gap greatly.", "The gap in r²SCAN is usually too narrow, unless a real 4f level lies inside it."], "structure": {"origin_choice": 2, "cell": {"a": 10.119}, "sites": [["Tb", "16c", 0, 0, 0], ["Ti", "16d", 0.5, 0.5, 0.5], ["O", "8a", 0.125, 0.125, 0.125], ["O", "48f", 0.4208, 0.125, 0.125]], "relaxed_in": "r²SCAN", "starting_structure": "a calculated one from the Materials Project"}, "values": {"gap_slope_with_pressure_meV_per_GPa": 13.3, "gap_slope_with_log_volume_eV": -2.76, "least_direct_gap_slope_with_log_volume_eV": -2.19, "hydrostatic_bulk_modulus_GPa": 207}, "measured": ["The measured bulk modulus is 206.3 GPa, at room temperature, by resonant ultrasound spectroscopy, on a single crystal (Luan, thesis, 2011).", "Crystals usually soften as they warm, so a modulus that is measured at room temperature tends to lie below the true one at 0 K.", "Measured: bulk modulus 199 GPa (high-pressure X-ray diffraction)."], "ground_state": {"method": "r²SCAN", "program": "our DFT code", "energy_above_hull_meV_per_atom": 16, "band_gap_eV": 3.28, "magnetic_order_without_4f_moments": "none"}, "notes_on_the_results": {"notes": ["With 2% less and more volume (steps of 0.02 in ln V), and the shape and atoms relaxed, the pressure changes by +4.32 and −3.97 GPa, which is a bulk modulus of 207 GPa.", "The r²SCAN gap changes by +55 meV when squeezed and by −56 meV when stretched, so dE/d ln V is −2.76 eV and dE/dP is 13.3 meV per GPa.", "The least direct gap changes by +43 meV when squeezed and by −44 meV when stretched, so its dE/d ln V is −2.19 eV and its dE/dP is 10.5 meV per GPa.", "The remaining notes are on the crystal's structure and ground state.", "The crystal lies 16 meV per atom above another structure of this formula, one from the Materials Project in space group P2_1."]}, "run_times": {"this_property": ["Our DFT code, r²SCAN relaxation in a fixed cell, 3 runs (22 atoms, 6×6×6 k-mesh, 3 steps): 8 to 16 s each on 16 vCPUs (AMD EPYC), summing to 39 s.", "Our DFT code, r²SCAN single point with band energies, 3 runs (22 atoms, 4×4×4 k-mesh, bands at 8 k-points): 9 to 12 s each on 4 vCPUs (AMD EPYC), summing to 32 s.", "Together these used 13 vCPU-minutes."]}}